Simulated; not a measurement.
{"formula": "LiCe4Ge4", "space_group": "Pnma", "property": "Bader charges", "method": {"name": "r²SCAN, with Bader's analysis of the density", "program": "our DFT code", "known_error": "In our tests on over 100 crystals, our DFT code's and VASP's mean charges of an element differed by 0.01 e in the median, and by about 0.3 e at most, in perchlorates, where our DFT code's match a calculation with all the electrons."}, "notes": ["Sites are numbered by element in the order of the structure's list, and are given only where an element's atoms differ by 0.05 e or more.", "A Bader charge is not an oxidation state: in a salt it's usually smaller, and in an alloy it also counts how the atoms share the space.", "Our own script averages the atoms' charges, and gives any maximum of the density on a bond between two like atoms of a non-metal or metalloid to those atoms.", "Electrons between the atoms, as in an electride, count as an atom's unless the density has a maximum there.", "The remaining notes are on the crystal's structure and ground state.", "r²SCAN leaves the 4f electron of trivalent Ce at the Fermi level, which can make an insulator a metal. A partly filled 4f shell has several states in r²SCAN, and a calculation can end in one that is up to 0.1 eV per atom above the lowest.", "r²SCAN can give a metal moments that are too large, or that the real one lacks, and can choose the wrong order."], "values": {"mean_charges_e": {"Li": 0.86, "Ce": 1.35, "Ge": -1.57}, "charges_of_unlike_sites_e": {"Ce1": 1.39, "Ce2": 1.31, "Ge1": -1.61, "Ge2": -1.56, "Ge3": -1.55}, "mean_basin_volumes_Å3": {"Li": 4.2, "Ce": 24.1, "Ge": 32.5}}, "structure": {"cell": {"a": 7.493, "b": 15.227, "c": 8.086}, "sites": [["Li", "4c", 0.1653, 0.25, 0.0369], ["Ce", "8d", 0.021, 0.5998, 0.6877], ["Ce", "8d", 0.173, 0.6285, 0.1824], ["Ge", "4c", 0.019, 0.25, 0.5755], ["Ge", "4c", 0.2752, 0.25, 0.3701], ["Ge", "8d", 0.1576, 0.0353, 0.972]], "relaxed_in": "r²SCAN", "starting_structure": "a calculated one from the Materials Project"}, "ground_state": {"method": "r²SCAN", "program": "our DFT code", "energy_above_hull_meV_per_atom": 0, "magnetic_order": "ferromagnetic"}, "run_times": {"this_property": ["Our DFT code, r²SCAN single point with Bader charges, with its SCF unconverged (36 atoms, 100 k-points, spin-polarised): 19 min on 16 vCPUs (Intel Xeon).", "Our DFT code, r²SCAN single point with Bader charges (36 atoms, 100 k-points, spin-polarised): 49 min on 32 vCPUs (Intel Xeon).", "Together these used 31 vCPU-hours."]}}